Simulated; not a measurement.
{"formula": "YMg3Ag2", "space_group": "P6_3/mmc", "property": "optical response and colour of a metal", "method": {"name": "r²SCAN", "program": "dft", "known_error": "In our tests on 21 metals, its reflectance near 633 nm missed the measured one by 4 percentage points in the median, but by 19 to 28 in copper, TiN and AuAl₂, and in an earlier test by 38 in VN."}, "notes": ["The spectrum is that of independent particles, without local fields or spin–orbit coupling. The free electrons' damping isn't calculated, but taken as 0.1 eV. The transitions between bands are smeared by 0.1 eV, and their lifetimes, which would smooth peaks and dips, are left out.", "A reflectance is a flat surface's at normal incidence, and the colour is that of its mirror reflection in daylight. They and ε are means over polarisations. The film is free-standing and has that mean ε, and the sunlight is AM1.5G. The sphere is far smaller than the wavelength, and a value for a range is a mean over photon energy. The dip is the lowest clear local minimum from 390 to 750 nm, and its place is only rough.", "r²SCAN puts the filled d bands of Ag too high, so any transitions from them begin too low, in a true metal by some tenths of an eV.", "The lowest plasmon is taken as the first energy at which ε₁ rises through zero with an ε₂ under 2, or under 5 if that zero is sharp. The strongest peak of energy loss can lie far higher. Over 8 eV ε₁ often grazes zero, so the plasmon can be many eV wide, and another zero could have counted. Its energy hasn't been tested against measurement."], "values": {"unscreened_plasma_energy_of_free_electrons_eV": 4.43, "least_unscreened_plasma_energy_over_polarisations_eV": 4.21, "polarisation_of_plasmon_and_onset": "none, as they are those of the mean ε", "lowest_plasmon_eV": 11.25, "interband_onset_eV": null, "reflectance_percent": {"450 nm": 68, "550 nm": 52, "633 nm": 66, "650 nm": 69}, "permittivity_at_633_nm": {"ε1": -9.3, "ε2": 10}, "dip_in_reflectance": {"wavelength_nm": 530, "reflectance_percent": 52}, "interband_ε2": {"0.5 eV": 86, "0.75 eV": 41, "1 eV": 44, "1.25 eV": 31, "1.5 eV": 17, "2 eV": 10, "3 eV": 6.7, "5 eV": 4.4}, "plasmonic_quality_−ε1/ε2_at_633_nm": 0.89, "colour_CIELAB": {"L*": 79, "a*": 10, "b*": -9, "C*": 14}, "sunlight_absorbed_by_an_opaque_piece_percent": 31, "daylight_through_a_10_nm_film_percent": 34, "width_of_hyperbolic_range_eV": 0.0, "absorption_of_a_small_sphere_in_water_um2_per_um3": {"400 to 700 nm": 22, "700 to 1350 nm": 4.2}, "mean_interband_ε2_from_800_to_2500_nm": 40}, "structure": {"cell": {"a": 4.762, "c": 13.153}, "sites": [["Y", "2b", 0, 0, 0.25], ["Mg", "2a", 0, 0, 0], ["Mg", "4f", "1/3", "2/3", 0.0902], ["Ag", "4f", "1/3", "2/3", 0.6318]], "relaxed_in": "r²SCAN", "starting_structure": "a calculated one from the Alexandria database"}, "ground_state": {"method": "r²SCAN", "program": "dft", "energy_above_hull_meV_per_atom": 22, "magnetic_order": "none"}, "notes_on_the_results": {"notes": ["The free electrons' plasma energy is 4.43 eV (4.5 across c and 4.2 along c). With the transitions between bands, the lowest plasmon lies at 11.25 eV, where the mean ε₁ rises through zero and ε₂, with the free electrons' part, is 0.64.", "Up to 8 eV, the mean ε₂ of the transitions between bands has a local peak of 16 at 2.5 eV. It is already over 1 at 0.3 eV, the lowest energy that is looked at, so no onset is given. A clear window, in which it stays under 1 just above the plasmon, is looked for only where the plasmon lies under 5 eV.", "At 633 nm, depending on the polarisation, it reflects 65% across c and 69% along c, a contrast of 4 points.", "Between 0.5 and 5 eV, a small sphere of it in water absorbs with its most prominent peak at 4.72 eV, where its cross-section for each volume is 128 μm² per μm³ and ε is −2.4 + 3.3i for the polarisation that absorbs most. The sphere's plasmon needs ε₁ near −3.5 and a small ε₂.", "From 2.33 eV to 2.47 eV, ε₁ is negative for one polarisation and positive for another, and that is the widest of several such stretches. But to count as hyperbolic it has to be larger in size than ε₂ in both, and no such range is 0.05 eV wide. Within that stretch it comes nearest at 2.40 eV, where ε is 1.1 + 13i across c and −11 + 13i along c."]}, "run_times": {"this_property": ["r²SCAN single point with independent-particle optics (12 atoms, 324 k-points, 166 bands, k·p interpolation between the k-points): 1.7 min on 4 vCPUs (Intel Xeon)."]}}